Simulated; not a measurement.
{"formula": "K2CO3", "space_group": "C2/c", "property": "point defect", "of": {"defect": "interstitial K"}, "method": {"name": "HSE06 supercell at one k-point, with the atoms held where r²SCAN left them after a search in PBEsol, and corrected for its size", "program": "VASP 6.6.1, with our DFT code for the band gap and the permittivities, and pydefect 0.10.1 for the correction"}, "notes": ["Charges from +1 to −1 were calculated, in a supercell of 60 atoms whose images lie 9.5 Å apart. There, at one mean-value k-point, away from Γ, VASP relaxed seven defect structures with PBEsol, and then, with r²SCAN, the best at each charge that the defect held. A relaxation stops, often at its first step in the second functional, once it is predicted to gain under 4 meV more in the first or 8 meV in the second, and that gain is counted. One that runs out of steps may have up to 50 meV left. The size correction (after Kumagai and Oba) uses a static permittivity of 5.9 to 7.9 by axis.", "Only its likeliest places were calculated, so a lower one may have been missed. Only the nearest neighbours are listed, so longer bonds may be left out.", "The remaining notes are on the crystal's structure and ground state.", "The gap in r²SCAN is typically 20 to 30% too narrow, by our tests."], "caution": "Some of these results are doubtful; see the notes after them.", "structure": {"cell": {"a": 5.592, "b": 10.033, "c": 6.752, "beta": 100.83}, "sites": [["K", "4a", 0, 0, 0], ["K", "4e", 0, 0.3344, 0.25], ["C", "4e", 0, 0.6681, 0.25], ["O", "4e", 0, 0.7969, 0.25], ["O", "8f", 0.1719, 0.3959, 0.6872]], "relaxed_in": "r²SCAN", "starting_structure": "a calculated one from the Materials Project"}, "values": {"host_band_gap_eV": 5.79, "stable_charges": [1, 0], "further_charges_may_be_stable": true, "transition_levels": [{"charges": "+1/0", "above_valence_band_eV": 5.08, "below_conduction_band_eV": 0.71}]}, "ground_state": {"method": "r²SCAN", "program": "our DFT code", "energy_above_hull_meV_per_atom": 0, "magnetic_order": "none"}, "notes_on_the_results": {"notes": ["VASP then ran HSE06 on three of the defect's structures and on the perfect cell, with the atoms held. Those are the states that were stable in r²SCAN or might become so, and the hybrid hasn't tested any other charge. The valence-band top is the perfect cell's highest level, moved by r²SCAN's step from its k-point to the true top, and the gap of 5.8 eV is HSE06's by our DFT code.", "The study in r²SCAN has these doubts. A charge more negative than 0 would be unusual for this defect, and isn't counted. Whether a charge more negative than 0 is stable isn't known, since that turns on an energy that this method can't give. The hybrid ran only on its structures, so a level beside a charge of −1 isn't settled here either.", "As the Fermi level rises through the gap, the defect's charge seems to go from +1 to 0, then −1. (+1/0) lies 5.08 eV above the valence-band top and 0.71 eV below the conduction-band bottom. (0/−1) isn't settled, and came out 5.68 eV above the valence-band top and 0.11 eV below the conduction-band bottom.", "Counting from the valence-band top, the study from r²SCAN's energies, in the same gap, has (+1/0) at 4.83 eV; (0/−1) at 5.52 eV. Not all of that study's levels are settled.", "At a charge of +1, it has 2 C at 2.51 to 2.74 Å, 7 O at 2.64 to 2.88 Å and 3 K at 2.77 to 3.19 Å, and one K atom has moved 1.3 Å away from it. At a charge of 0, with one unpaired electron and 44% of the atoms' spin on one C, it has 2 C at 2.56 to 2.89 Å, 5 O at 2.60 to 2.70 Å and 3 K at 2.93 to 3.30 Å, and one K atom has moved 1.0 Å away from it. At a charge of −1, it has 5 O at 2.49 to 2.74 Å, 2 C at 2.63 to 2.98 Å and 2 K at 2.92 Å, and one K atom has moved 1.0 Å away from it.", "At a charge of +1 and −1 at least one starting structure didn't settle, or rearranged the whole cell, and is left out. At a charge of −1 the defect has more electrons than its kind usually holds. The extra electrons may be trapped on the host's atoms beside it, and no run shows whether they would be lower if trapped far away.", "HSE06 often makes so wide a gap too narrow, by a few tenths of an eV or, in the widest, by over 2 eV, so levels may lie further from one edge or both than is given, and one just inside the true gap may be missed.", "Another form of this crystal is 2 meV per atom lower, so this one may be unstable to a distortion that this supercell can't hold."], "on_the_method": {"known_error": "This sort of defect wasn't checked systematically, but donors' levels deeper than 0.1 eV were 0.3 eV from measured ones on average, and anion vacancies' 0.5 eV."}}, "run_times": {"this_property": ["Our DFT code, r²SCAN single point (12 atoms, 48 k-points): 5 s on 4 vCPUs (AMD EPYC).", "Our DFT code, HSE06 single point with band energies (12 atoms, 30 k-points, bands at 1 k-point): 27 s on 16 vCPUs (AMD EPYC).", "Our DFT code, r²SCAN single point with band energies (12 atoms, 108 k-points, bands at 4 k-points): 6 s on 4 vCPUs (AMD EPYC).", "Our DFT code, r²SCAN DFPT Γ-point phonons, permittivity and Born charges with their ground state (12 atoms, 48 k-points, further k-points of its own for the field's response): 20 s on 16 vCPUs (AMD EPYC).", "pydefect, finite-size charge corrections, 9 runs: 2 to 3 s each on 4 vCPUs (AMD EPYC), summing to 22 s.", "Its runs, timed or not, include those on the perfect crystal, and the semilocal search for the defect's structures."]}}